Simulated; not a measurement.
{"formula": "Ni3PdPt", "space_group": "C2/m", "property": "magnetocrystalline anisotropy and orbital moments", "method": {"name": "r²SCAN with spin–orbit coupling, in the projected form, by second variation, summed by tetrahedra, without the spins' canting", "program": "dft", "known_error": "On 20 ferromagnetic metals in our tests, given their measured structures and orders, it had the measured easy direction for 16 and the anisotropy constant within a factor of two for 10, but another order can reverse its sign. r²SCAN has no unique form for spins that can tilt. On 60 random magnets with small cells, in the DFT code but with smearing, older PAW data and coarser k-meshes, the spin–orbit part in its multicollinear form, which we trust less, differed from the projected form's by a median of 21%, and had the other sign for 6."}, "notes": ["The anisotropy field is 2K/M, the magnetic hardness is √(K/μ₀M²), and the bound on the energy product is for a coercivity as large as that field.", "With so heavy an element, second variation can be a third off a self-consistent result.", "The anisotropy is for 0 K, and includes the dipolar energy. We haven't tested the orbital moments against measurements.", "An element's sites are numbered as they come in the structure.", "The remaining notes are on the crystal's structure and ground state.", "r²SCAN can give a metal moments that are too large, or that the real one lacks, and can choose the wrong order."], "values": {"anisotropy_constant_MJ_per_m3": 1.07, "anisotropy_energy_meV_per_magnetic_atom": 0.14, "easy_axis": "[1 0 0.61]", "hard_axis": "b", "direction_is_clear_of_the_k_point_error": true, "anisotropy_field_T": 4.7, "magnetic_hardness_parameter": 2.03, "bound_on_the_energy_product_kJ_per_m3": 65, "spin_magnetisation_T": 0.57, "orbital_moments_μB": {"spins along [1 0 0.61]": {"Ni1": 0.044, "Ni2": 0.07, "Ni3": 0.039, "Pd": 0.02, "Pt": 0.091}, "spins along [1 0 −0.92]": {"Ni1": 0.029, "Ni2": 0.074, "Ni3": 0.047, "Pd": 0.016, "Pt": 0.095}}}, "structure": {"cell": {"a": 8.458, "b": 2.654, "c": 11.407, "beta": 93.91}, "sites": [["Ni", "4i", 0.0968, 0, 0.1349], ["Ni", "4i", 0.1478, 0, 0.5438], ["Ni", "4i", 0.3676, 0, 0.0414], ["Pd", "4i", 0.4303, 0, 0.6471], ["Pt", "4i", 0.1714, 0, 0.7721]], "relaxed_in": "r²SCAN", "starting_structure": "a calculated one from the Alexandria database"}, "ground_state": {"method": "r²SCAN", "program": "dft", "energy_above_hull_meV_per_atom": 89, "magnetic_order": "ferromagnetic"}, "notes_on_the_results": {"notes": ["Spin–orbit coupling is added to the collinear state by second variation. In r²SCAN the spin moments within atomic spheres are Ni1 0.93, Ni2 0.96, Ni3 0.92, Pd 0.24, Pt 0.34 μB. The magnetic atoms are taken to be those of Ni1, Ni2 and Ni3.", "The easiest direction is [1 0 0.61]. Spins along [1 0 −0.92] cost 0.142 meV per magnetic atom more, and along b, the hardest, 0.532. The barrier between the first two is K = 1.07 MJ/m³, to within about 0.12 from the k-points and how they are summed.", "In meV per magnetic atom, the energy along [1 0 −0.92] less that along [1 0 0.61] is made of +0.137 from spin–orbit coupling in second variation with smearing, +0.005 from removing the smearing and +0.000 from the dipolar fields between the atoms (without a sample's shape). Half the change in each element's spin–orbit energy is Ni −0.005, Pd +0.011, Pt +0.137. That splits what two elements cause together equally between them, and would add up to the first part if second order were exact.", "Orbital moments are means over a site's atoms, projected on orthogonalised (Löwdin) atomic orbitals, in second variation, and positive where parallel to the atom's spin.", "The dipolar part is summed over the spin density of the run without spin–orbit coupling. It leaves out each atom's field on itself, taking an atom to be all the points that lie nearest to it.", "In its projected form, r²SCAN sees the spin density only along the direction that is being tested, so a tilt of the spins away from that direction has no exchange field. Symmetry lets the spins cant when they lie along some of these directions. The projected form leaves out the energy of that canting, which can exceed the whole anisotropy, and reverse its sign.", "The finest k-mesh has 8,100 points. The directions' energies are summed on it by tetrahedra, which have no smearing but converge more slowly with the k-mesh. The density, the spin and orbital moments and the elements' shares have a Gaussian smearing of 0.1 eV. The PAW data and the cutoff, of 627 eV, are the defaults of the DFT code."]}, "run_times": {"this_property": ["r²SCAN single point (10 atoms, 300 k-points, spin-polarised): 43 s on 8 vCPUs (Intel Xeon).", "NumPy and SciPy, dipolar sum over the spin density: 4 s on 8 vCPUs (Intel Xeon).", "r²SCAN single point with force-theorem magnetic anisotropy, continued from the converged state, 2 runs (10 atoms, 300 k-points, spin-polarised): 5.9 min (2,400-point k-mesh for the non-self-consistent bands) and 14 min (8,100-point k-mesh for the non-self-consistent bands) on 8 vCPUs (Intel Xeon).", "Together these used 2.7 vCPU-hours."]}}